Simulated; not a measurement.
{"series": "Ions by the loss of H from SnH2Etₙ, in the gas", "what_changes": "the number of Et ligands, n", "about": "These values are gathered from the members' own records, and the series may have further members that aren't given here. A pair of members is compared in the methods that have both. The methods disagree on it if two put it in opposite orders, each by more than any stated margin, and it's otherwise too close to tell if one is within that margin. Signs are counted likewise. A percentage is null where the mean size is within the margin. Agreement between methods doesn't show that they're right.", "quantities": [{"quantity": "the threshold at 0 K of dissociative attachment, with the electron on what is lost, in eV", "methods_and_checks": ["A threshold is the least energy that an electron has to bring for the parts at rest, with no barrier or resonance calculated, and a negative one means that the step gives out energy. Single points in PySCF, in a triple-zeta basis with diffuse functions (quadruple zeta for CCSD(T)), on ωB97X-D3(BJ) structures, with a shared spin–orbit shift and, unless the value is vertical, zero-point energy. A member may never have been made. Each ion has the lowest form that any start reached. Other isomers weren't searched for, and may lie lower. Thresholds of attachment aren't checked against measurements."], "members": [{"member": "e⁻ + SnH2 → SnH + H⁻", "ωB97M-V": 1.82, "PBE0-D3(BJ)": 1.91, "r²SCAN-D4": 1.84, "B2GP-PLYP-D3(BJ)": 1.99, "CCSD(T)": 1.86}, {"member": "e⁻ + SnH2Et → SnHEt + H⁻", "ωB97M-V": 1.26, "PBE0-D3(BJ)": 1.43, "r²SCAN-D4": 1.46, "B2GP-PLYP-D3(BJ)": 1.41, "CCSD(T)": 1.28}, {"member": "e⁻ + SnH2Et2 → SnHEt2 + H⁻", "ωB97M-V": 2.46, "PBE0-D3(BJ)": 2.51, "r²SCAN-D4": 2.41, "B2GP-PLYP-D3(BJ)": 2.63, "CCSD(T)": 2.51}], "agreement": {"margin": 0.05, "all methods": {"on_each_member's_sign": {"agree": 3, "disagree": 0}, "on_each_pair's_order": {"agree": 3, "disagree": 0}}, "PBE0-D3(BJ) against ωB97M-V": {"on_each_member's_sign": {"agree": 3, "disagree": 0}, "on_each_pair's_order": {"agree": 3, "disagree": 0}, "mean_difference": 0.103, "mean_absolute_difference_as_percent_of_the_mean_size": 5.6, "mean_absolute_difference_in_changes_between_members_as_percent_of_their_mean_size": 10.0}, "r²SCAN-D4 against ωB97M-V": {"on_each_member's_sign": {"agree": 3, "disagree": 0}, "on_each_pair's_order": {"agree": 3, "disagree": 0}, "mean_difference": 0.0567, "mean_absolute_difference_as_percent_of_the_mean_size": 4.9, "mean_absolute_difference_in_changes_between_members_as_percent_of_their_mean_size": 20.8}, "B2GP-PLYP-D3(BJ) against ωB97M-V": {"on_each_member's_sign": {"agree": 3, "disagree": 0}, "on_each_pair's_order": {"agree": 3, "disagree": 0}, "mean_difference": 0.163, "mean_absolute_difference_as_percent_of_the_mean_size": 8.8, "mean_absolute_difference_in_changes_between_members_as_percent_of_their_mean_size": 1.7}, "CCSD(T) against ωB97M-V": {"on_each_member's_sign": {"agree": 3, "disagree": 0}, "on_each_pair's_order": {"agree": 3, "disagree": 0}, "mean_difference": 0.0367, "mean_absolute_difference_as_percent_of_the_mean_size": 2.0, "mean_absolute_difference_in_changes_between_members_as_percent_of_their_mean_size": 2.5}}}, {"quantity": "the threshold at 0 K of dissociative ionisation, in eV", "methods_and_checks": ["A threshold is the least energy that an electron has to bring for the parts at rest, with no barrier or resonance calculated, and a negative one means that the step gives out energy. Single points in PySCF, in a triple-zeta basis with diffuse functions (quadruple zeta for CCSD(T)), on ωB97X-D3(BJ) structures, with a shared spin–orbit shift and, unless the value is vertical, zero-point energy. A member may never have been made. Each ion has the lowest form that any start reached. Other isomers weren't searched for, and may lie lower. The check that follows covers only the members that are marked as within it. On 16 measured thresholds of dissociative ionisation (of halomethanes, three hydrides and three carbonyls), ωB97M-V is off by a mean of 0.25 eV (2.1%), which passes the limit of 3% that was set beforehand, as do its trends."], "members": [{"member": "e⁻ + SnH2 → SnH⁺ + H + 2 e⁻", "ωB97M-V": 9.85, "PBE0-D3(BJ)": 9.85, "r²SCAN-D4": 9.99, "B2GP-PLYP-D3(BJ)": 9.76, "CCSD(T)": 9.89}, {"member": "e⁻ + SnH2Et → SnHEt⁺ + H + 2 e⁻", "ωB97M-V": 9.87, "PBE0-D3(BJ)": 9.77, "r²SCAN-D4": 9.86, "B2GP-PLYP-D3(BJ)": 9.76, "CCSD(T)": 9.95}, {"member": "e⁻ + SnH2Et2 → SnHEt2⁺ + H + 2 e⁻", "ωB97M-V": 9.71, "PBE0-D3(BJ)": 9.58, "r²SCAN-D4": 9.68, "B2GP-PLYP-D3(BJ)": 9.61, "CCSD(T)": 9.79}], "agreement": {"margin": 0.05, "all methods": {"on_each_member's_sign": {"agree": 3, "disagree": 0}, "on_each_pair's_order": {"agree": 2, "disagree": 1}}, "PBE0-D3(BJ) against ωB97M-V": {"on_each_member's_sign": {"agree": 3, "disagree": 0}, "on_each_pair's_order": {"agree": 2, "disagree": 0, "too_close_to_tell": 1}, "mean_difference": -0.0767, "mean_absolute_difference_as_percent_of_the_mean_size": 0.8, "mean_absolute_difference_in_changes_between_members_as_percent_of_their_mean_size": 81.3}, "r²SCAN-D4 against ωB97M-V": {"on_each_member's_sign": {"agree": 3, "disagree": 0}, "on_each_pair's_order": {"agree": 2, "disagree": 0, "too_close_to_tell": 1}, "mean_difference": 0.0333, "mean_absolute_difference_as_percent_of_the_mean_size": 0.6, "mean_absolute_difference_in_changes_between_members_as_percent_of_their_mean_size": 106.3}, "B2GP-PLYP-D3(BJ) against ωB97M-V": {"on_each_member's_sign": {"agree": 3, "disagree": 0}, "on_each_pair's_order": {"agree": 2, "disagree": 0, "too_close_to_tell": 1}, "mean_difference": -0.1, "mean_absolute_difference_as_percent_of_the_mean_size": 1.0, "mean_absolute_difference_in_changes_between_members_as_percent_of_their_mean_size": 12.5}, "CCSD(T) against ωB97M-V": {"on_each_member's_sign": {"agree": 3, "disagree": 0}, "on_each_pair's_order": {"agree": 2, "disagree": 0, "too_close_to_tell": 1}, "mean_difference": 0.0667, "mean_absolute_difference_as_percent_of_the_mean_size": 0.7, "mean_absolute_difference_in_changes_between_members_as_percent_of_their_mean_size": 25.0}}}, {"quantity": "the threshold at 0 K of dissociative attachment, with the electron on what remains, in eV", "methods_and_checks": ["A threshold is the least energy that an electron has to bring for the parts at rest, with no barrier or resonance calculated, and a negative one means that the step gives out energy. Single points in PySCF, in a triple-zeta basis with diffuse functions (quadruple zeta for CCSD(T)), on ωB97X-D3(BJ) structures, with a shared spin–orbit shift and, unless the value is vertical, zero-point energy. A member may never have been made. Each ion has the lowest form that any start reached. Other isomers weren't searched for, and may lie lower. Thresholds of attachment aren't checked against measurements."], "members": [{"member": "e⁻ + SnH2 → SnH⁻ + H", "ωB97M-V": 1.5, "PBE0-D3(BJ)": 1.28, "r²SCAN-D4": 1.2, "B2GP-PLYP-D3(BJ)": 1.41, "CCSD(T)": 1.41}, {"member": "e⁻ + SnH2Et → SnHEt⁻ + H", "ωB97M-V": 1.07, "PBE0-D3(BJ)": 0.98, "r²SCAN-D4": 0.99, "B2GP-PLYP-D3(BJ)": 0.98, "CCSD(T)": 1.0}, {"member": "e⁻ + SnH2Et2 → SnHEt2⁻ + H", "ωB97M-V": 1.56, "PBE0-D3(BJ)": 1.52, "r²SCAN-D4": 1.48, "B2GP-PLYP-D3(BJ)": 1.5, "CCSD(T)": 1.52}], "agreement": {"margin": 0.05, "all methods": {"on_each_member's_sign": {"agree": 3, "disagree": 0}, "on_each_pair's_order": {"agree": 3, "disagree": 0}}, "PBE0-D3(BJ) against ωB97M-V": {"on_each_member's_sign": {"agree": 3, "disagree": 0}, "on_each_pair's_order": {"agree": 3, "disagree": 0}, "mean_difference": -0.117, "mean_absolute_difference_as_percent_of_the_mean_size": 8.5, "mean_absolute_difference_in_changes_between_members_as_percent_of_their_mean_size": 36.7}, "r²SCAN-D4 against ωB97M-V": {"on_each_member's_sign": {"agree": 3, "disagree": 0}, "on_each_pair's_order": {"agree": 3, "disagree": 0}, "mean_difference": -0.153, "mean_absolute_difference_as_percent_of_the_mean_size": 11.1, "mean_absolute_difference_in_changes_between_members_as_percent_of_their_mean_size": 44.9}, "B2GP-PLYP-D3(BJ) against ωB97M-V": {"on_each_member's_sign": {"agree": 3, "disagree": 0}, "on_each_pair's_order": {"agree": 3, "disagree": 0}, "mean_difference": -0.08, "mean_absolute_difference_as_percent_of_the_mean_size": 5.8, "mean_absolute_difference_in_changes_between_members_as_percent_of_their_mean_size": 6.1}, "CCSD(T) against ωB97M-V": {"on_each_member's_sign": {"agree": 3, "disagree": 0}, "on_each_pair's_order": {"agree": 3, "disagree": 0}, "mean_difference": -0.0667, "mean_absolute_difference_as_percent_of_the_mean_size": 4.8, "mean_absolute_difference_in_changes_between_members_as_percent_of_their_mean_size": 10.2}}}]}